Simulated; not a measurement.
{"formula": "DyIrSi", "space_group": "Pnma", "property": "shifts of the vibrations at Γ with pressure", "method": {"name": "harmonic modes at Γ, from force constants by perturbation theory in r²SCAN, in cells with 2% less and more volume, with the shape and atoms relaxed", "program": "Our DFT code, with our own scripts for the modes and their slopes", "known_error": "In our only test on a metal, Sb, the slope was nearly twice the measured one, while in 14 insulators without moments, half of 62 measured slopes, all under 10 cm⁻¹ per GPa, were met within 0.4."}, "notes": ["A Grüneisen parameter is −d ln ν/d ln V, and a slope is that times the frequency over the bulk modulus, both at zero pressure and 0 K.", "In our tests, two codes' Grüneisen parameters differed by up to 0.15 for lines above 170 cm⁻¹, and mostly by up to 0.4 for those from 90 to 150, and none under 90 was compared. For a line near 90 cm⁻¹ that pressure softens fast, they were −5.9 and −4.4.", "In our tests on 20 non-magnetic metals in r²SCAN, 1.5 times the k-points along each axis changed the highest line's Grüneisen parameter by 3% or less in 18, and by 10 and 14% in the other two.", "The k-points can move a metal's low modes far: in our tests a denser mesh raised one by half in one metal, and made a large imaginary one real in another.", "Our tests of these vibrations against measurement had no crystal with a partly filled 4f shell in the core.", "The values leave out spin–orbit coupling.", "The remaining notes are on the crystal's structure and ground state.", "Dy is calculated as trivalent, with its 4f electrons held in the core, so their moment and levels are left out. Its PAW file is pslibrary's, regenerated with an added f projector that was set by agreement with VASP.", "The ground state's values with spin–orbit coupling are our DFT code's without it, plus the changes that VASP finds in r²SCAN, since our DFT code can't add it with our PAW files that hold 4f electrons in the core."], "caution": "Some of these results are doubtful; see the notes after them.", "values": {"highest_mode_slope_cm-1_per_GPa": 3.5, "highest_mode_gruneisen_parameter": 1.48, "least_gruneisen_parameter_of_modes_from_50_cm-1": 1.36, "modes": [{"frequency_cm-1": 85, "symmetry": "B3g", "allowed_in": "Raman", "gruneisen_parameter": 2.2, "slope_cm-1_per_GPa": 1.2, "kinetic_energy_and_motion": "Ir 86%"}, {"frequency_cm-1": 91, "symmetry": "Ag", "allowed_in": "Raman", "gruneisen_parameter": 1.5, "slope_cm-1_per_GPa": 0.9, "kinetic_energy_and_motion": "Ir 89%"}, {"frequency_cm-1": 95, "symmetry": "Ag", "allowed_in": "Raman", "gruneisen_parameter": 2.3, "slope_cm-1_per_GPa": 1.4, "kinetic_energy_and_motion": "Dy 98%"}, {"frequency_cm-1": 96, "symmetry": "Au", "allowed_in": "neither Raman nor infrared", "gruneisen_parameter": 1.9, "slope_cm-1_per_GPa": 1.2, "kinetic_energy_and_motion": "Ir 78%, Dy 20%"}, {"frequency_cm-1": 98, "symmetry": "B3u", "allowed_in": "infrared", "gruneisen_parameter": 2.5, "slope_cm-1_per_GPa": 1.6, "kinetic_energy_and_motion": "Dy 64%, Ir 35%"}, {"frequency_cm-1": 99, "symmetry": "B1g", "allowed_in": "Raman", "gruneisen_parameter": 1.9, "slope_cm-1_per_GPa": 1.2, "kinetic_energy_and_motion": "Ir 85%, Dy 15%"}, {"frequency_cm-1": 102, "symmetry": "B2g", "allowed_in": "Raman", "gruneisen_parameter": 2.8, "slope_cm-1_per_GPa": 1.9, "kinetic_energy_and_motion": "Ir 89%"}, {"frequency_cm-1": 106, "symmetry": "B1u", "allowed_in": "infrared", "gruneisen_parameter": 1.8, "slope_cm-1_per_GPa": 1.2, "kinetic_energy_and_motion": "Ir 77%, Dy 16%"}, {"frequency_cm-1": 109, "symmetry": "B3u", "allowed_in": "infrared", "gruneisen_parameter": 2.8, "slope_cm-1_per_GPa": 2.0, "kinetic_energy_and_motion": "Ir 54%, Dy 42%"}, {"frequency_cm-1": 110, "symmetry": "Ag", "allowed_in": "Raman", "gruneisen_parameter": 1.5, "slope_cm-1_per_GPa": 1.1, "kinetic_energy_and_motion": "Ir 81%, Dy 18%"}, {"frequency_cm-1": 110, "symmetry": "B1g", "allowed_in": "Raman", "gruneisen_parameter": 1.6, "slope_cm-1_per_GPa": 1.2, "kinetic_energy_and_motion": "Dy 80%"}, {"frequency_cm-1": 111, "symmetry": "B2g", "allowed_in": "Raman", "gruneisen_parameter": 1.8, "slope_cm-1_per_GPa": 1.3, "kinetic_energy_and_motion": "Dy 71%, Ir 25%"}, {"frequency_cm-1": 120, "symmetry": "B1u", "allowed_in": "infrared", "gruneisen_parameter": 2.5, "slope_cm-1_per_GPa": 1.9, "kinetic_energy_and_motion": "Dy 54%, Ir 45%"}, {"frequency_cm-1": 121, "symmetry": "Au", "allowed_in": "neither Raman nor infrared", "gruneisen_parameter": 1.7, "slope_cm-1_per_GPa": 1.4, "kinetic_energy_and_motion": "Dy 79%, Ir 21%"}, {"frequency_cm-1": 124, "symmetry": "B2u", "allowed_in": "infrared", "gruneisen_parameter": 2.1, "slope_cm-1_per_GPa": 1.7, "kinetic_energy_and_motion": "Dy 53%, Ir 47%"}, {"frequency_cm-1": 128, "symmetry": "Ag", "allowed_in": "Raman", "gruneisen_parameter": 2.0, "slope_cm-1_per_GPa": 1.6, "kinetic_energy_and_motion": "Dy 72%, Ir 23%"}, {"frequency_cm-1": 134, "symmetry": "B3u", "allowed_in": "infrared", "gruneisen_parameter": 2.0, "slope_cm-1_per_GPa": 1.8, "kinetic_energy_and_motion": "Ir 55%, Dy 45%"}, {"frequency_cm-1": 136, "symmetry": "B2g", "allowed_in": "Raman", "gruneisen_parameter": 1.8, "slope_cm-1_per_GPa": 1.6, "kinetic_energy_and_motion": "Ir 83%, Dy 16%"}, {"frequency_cm-1": 136, "symmetry": "B3g", "allowed_in": "Raman", "gruneisen_parameter": 1.8, "slope_cm-1_per_GPa": 1.6, "kinetic_energy_and_motion": "Dy 88%"}, {"frequency_cm-1": 147, "symmetry": "B2g", "allowed_in": "Raman", "gruneisen_parameter": 1.4, "slope_cm-1_per_GPa": 1.3, "kinetic_energy_and_motion": "Dy 97%"}, {"frequency_cm-1": 151, "symmetry": "B1u", "allowed_in": "infrared", "gruneisen_parameter": 1.7, "slope_cm-1_per_GPa": 1.7, "kinetic_energy_and_motion": "Dy 80%, Ir 20%"}, {"frequency_cm-1": 254, "symmetry": "B1u", "allowed_in": "infrared", "gruneisen_parameter": 2.33, "slope_cm-1_per_GPa": 3.8, "kinetic_energy_and_motion": "Si 91%; stretches Ir–Si"}, {"frequency_cm-1": 259, "symmetry": "Ag", "allowed_in": "Raman", "gruneisen_parameter": 2.4, "slope_cm-1_per_GPa": 4.0, "kinetic_energy_and_motion": "Si 94%; stretches Ir–Si"}, {"frequency_cm-1": 296, "symmetry": "B3u", "allowed_in": "infrared", "gruneisen_parameter": 2.03, "slope_cm-1_per_GPa": 3.9, "kinetic_energy_and_motion": "Si 95%; stretches Ir–Si"}, {"frequency_cm-1": 310, "symmetry": "B2g", "allowed_in": "Raman", "gruneisen_parameter": 1.61, "slope_cm-1_per_GPa": 3.2, "kinetic_energy_and_motion": "Si 95%; stretches Ir–Si"}, {"frequency_cm-1": 310, "symmetry": "B3u", "allowed_in": "infrared", "gruneisen_parameter": 1.52, "slope_cm-1_per_GPa": 3.0, "kinetic_energy_and_motion": "Si 92%; stretches Ir–Si"}, {"frequency_cm-1": 325, "symmetry": "Au", "allowed_in": "neither Raman nor infrared", "gruneisen_parameter": 1.45, "slope_cm-1_per_GPa": 3.0, "kinetic_energy_and_motion": "Si 98%; stretches Ir–Si"}, {"frequency_cm-1": 326, "symmetry": "B2u", "allowed_in": "infrared", "gruneisen_parameter": 1.51, "slope_cm-1_per_GPa": 3.2, "kinetic_energy_and_motion": "Si 92%; stretches Ir–Si"}, {"frequency_cm-1": 327, "symmetry": "B1u", "allowed_in": "infrared", "gruneisen_parameter": 1.51, "slope_cm-1_per_GPa": 3.2, "kinetic_energy_and_motion": "Si 94%; stretches Ir–Si"}, {"frequency_cm-1": 333, "symmetry": "B3g", "allowed_in": "Raman", "gruneisen_parameter": 1.44, "slope_cm-1_per_GPa": 3.1, "kinetic_energy_and_motion": "Si 97%; stretches Ir–Si"}, {"frequency_cm-1": 342, "symmetry": "Ag", "allowed_in": "Raman", "gruneisen_parameter": 1.53, "slope_cm-1_per_GPa": 3.4, "kinetic_energy_and_motion": "Si 96%; stretches Ir–Si"}, {"frequency_cm-1": 345, "symmetry": "B1g", "allowed_in": "Raman", "gruneisen_parameter": 1.36, "slope_cm-1_per_GPa": 3.0, "kinetic_energy_and_motion": "Si 94%; stretches Ir–Si"}, {"frequency_cm-1": 363, "symmetry": "B2g", "allowed_in": "Raman", "gruneisen_parameter": 1.48, "slope_cm-1_per_GPa": 3.5, "kinetic_energy_and_motion": "Si 99%; stretches Ir–Si"}], "bulk_modulus_GPa": 155, "percent_change_of_axes_for_1_percent_of_volume": {"a": 0.31, "b": 0.3, "c": 0.4}}, "structure": {"cell": {"a": 6.856, "b": 4.228, "c": 7.361}, "sites": [["Dy", "4c", -0.0013, 0.25, 0.1869], ["Ir", "4c", 0.1553, 0.25, 0.5675], ["Si", "4c", 0.2999, 0.25, 0.8907]], "relaxed_in": "r²SCAN", "starting_structure": "a measured one from the Crystallography Open Database"}, "ground_state": {"method": "r²SCAN", "program": "our DFT code", "energy_above_hull_meV_per_atom": 0, "magnetic_order_without_4f_moments": "none"}, "notes_on_the_results": {"notes": ["If it's really a metal, free electrons largely hide the infrared lines.", "A separate calculation of its harmonic spectrum, by frozen waves, found no imaginary mode at its own wavevectors."]}, "run_times": {"this_property": ["Our DFT code, r²SCAN relaxation in a fixed cell, 6 runs (12 atoms, 400 k-points): from 19 s (3 steps) to 38 s (2 steps) on 16 vCPUs (Intel Xeon), summing to 2.8 min.", "Our DFT code, r²SCAN DFPT Γ-point phonons with their ground state, 3 runs (12 atoms, 400 k-points): 13 to 22 min each on 16 vCPUs, summing to 51 min.", "Together these used 14 vCPU-hours."]}}